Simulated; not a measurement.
{"formula": "Cu3POSe3", "space_group": "Cm", "property": "band gap", "method": {"name": "HSE06, without phonons or spin–orbit coupling, but for the values that name the coupling", "program": "dft", "known_error": "In our tests on 80 compounds of Cu or Ag, HSE06 missed the measured gap by 0.35 eV on average, and was usually too narrow."}, "notes": ["Coordinates of k are in the reciprocal axes of the conventional cell.", "The remaining notes are on the crystal's structure and ground state.", "r²SCAN binds monovalent Cu in oxides too weakly against divalent Cu and the metal, by about 0.1 eV for each Cu atom in our test against measurement. So it makes Cu₂O unstable against CuO and Cu, though the real one is stable."], "values": {"band_gap_eV": 1.27, "gap_type": "indirect", "valence_top_at": "zone-boundary point k = (1, 0, −0.5)", "conduction_bottom_at": "Γ", "least_direct_gap_eV": 1.52, "least_direct_gap_at": "zone-boundary point k = (1, 0, −0.5)", "band_gap_with_spin_orbit_eV": 1.28}, "structure": {"cell": {"a": 8.215, "b": 7.454, "c": 6.353, "beta": 129.07}, "sites": [["Cu", "2a", 0, 0, 0], ["Cu", "4b", 0.1694, 0.282, 0.5932], ["P", "2a", 0.6441, 0, 0.1264], ["O", "2a", 0.5835, 0, 0.31], ["Se", "2a", 0.9981, 0, 0.364], ["Se", "4b", 0.0346, 0.264, 0.8372]], "relaxed_in": "r²SCAN", "starting_structure": "a calculated one from the Open Quantum Materials Database"}, "ground_state": {"method": "r²SCAN", "program": "dft", "energy_above_hull_meV_per_atom": 122, "band_gap_eV": 0.49, "magnetic_order": "none"}, "notes_on_the_results": {"notes": ["The gap with spin–orbit coupling is HSE06's, plus the 0.01 eV that the coupling adds to the gap in r²SCAN on this structure."]}, "run_times": {"this_property": ["HSE06 single point with band energies (8 atoms, 5×5×5 k-mesh, bands at 2 k-points): 39 s on 16 vCPUs (AMD EPYC).", "r²SCAN+SOC single point with band energies (8 atoms, 5×5×5 k-mesh, with a search for the band edges over many further k-points): 25 s on 16 vCPUs (AMD EPYC).", "Together these used 17 vCPU-minutes.", "Of these, the runs added for a study of the band edges with spin–orbit coupling (methods run: r²SCAN+SOC) used 6.7 vCPU-minutes.", "A calculation may also rest on runs that weren't added for it."]}}